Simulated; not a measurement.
{"formula": "TiPdIn", "space_group": "P6_3/mmc", "property": "Bader charges", "method": {"name": "r²SCAN, with Bader's analysis of the density", "program": "our DFT code", "known_error": "In our tests on over 100 crystals, our DFT code's and VASP's mean charges of an element differed by 0.01 e in the median, and by about 0.3 e at most, in perchlorates, where our DFT code's match a calculation with all the electrons."}, "notes": ["A Bader charge is not an oxidation state: in a salt it's usually smaller, and in an alloy it also counts how the atoms share the space.", "Our own script averages the atoms' charges, and gives any maximum of the density on a bond between two like atoms of a non-metal or metalloid to those atoms.", "Electrons between the atoms, as in an electride, count as an atom's unless the density has a maximum there."], "caution": "The crystal's structure or ground state is in some doubt; see the notes after the results.", "structure": {"cell": {"a": 4.621, "c": 5.642}, "sites": [["Ti", "2a", 0, 0, 0], ["Pd", "2c", "1/3", "2/3", 0.25], ["In", "2d", "1/3", "2/3", 0.75]], "relaxed_in": "r²SCAN", "starting_structure": "a calculated one from the Alexandria database"}, "values": {"mean_charges_e": {"Ti": 1.17, "Pd": -1.16, "In": -0.01}, "mean_basin_volumes_Å3": {"Ti": 12.2, "Pd": 21.1, "In": 18.9}}, "ground_state": {"method": "r²SCAN", "program": "our DFT code", "energy_above_hull_meV_per_atom": 10, "magnetic_order": "antiferromagnetic"}, "notes_on_the_results": {"notes": ["The remaining notes are on the crystal's structure and ground state.", "Only some starts reach its moments, and DFT often gives such a metal moments that the real one lacks, so this one's may not be real.", "In its magnetic order, a distortion shifts atoms by up to 0.03 Å, which is averaged out in the structure that is given."]}, "run_times": {"this_property": ["Our DFT code, r²SCAN single point with Bader charges (24 atoms, 432 k-points, spin-polarised): 3.8 min on 16 vCPUs (AMD EPYC)."]}}